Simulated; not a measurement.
{"formula": "Ni15RhZn4", "space_group": "P4/mmm", "property": "magnetic ground state among collinear orders", "method": {"name": "r²SCAN", "program": "dft", "known_error": "On metals of V to Ni other than oxides and halides in our tests, it told rightly whether a magnet has a net moment or is an antiferromagnet in 82 of 96, made strong magnets' net moments 14% too large on average, and gave moments to 13 of 22 that have no magnetic order. Its competing phases and elements may have used any of our builds. Put on one zero, their energies agreed within 0.13 meV per atom in nine of ten, but about one magnetic run in fifty ended in another state."}, "notes": ["The moments are spins alone, and a site's is that within a sphere whose radius is about 0.4 of its atom's shortest bond.", "A label such as Ni1 counts that element's sites, in the structure's order.", "Moments that are too large can reverse the polarisation's sign, as they do in iron.", "In our tests r²SCAN made most magnetic metals' net moments too large, a few by over half. A weak moment can be several times too large, and even a large one may not be real."], "caution": "Some of these results are doubtful; see the notes after them.", "structure": {"cell": {"a": 3.553, "c": 17.589}, "sites": [["Ni", "1a", 0, 0, 0], ["Ni", "2e", 0, 0.5, 0.5], ["Ni", "2g", 0, 0, 0.2012], ["Ni", "2g", 0, 0, 0.4005], ["Ni", "4i", 0, 0.5, 0.1016], ["Ni", "4i", 0, 0.5, 0.3011], ["Rh", "1c", 0.5, 0.5, 0], ["Zn", "2h", 0.5, 0.5, 0.2027], ["Zn", "2h", 0.5, 0.5, 0.4007]], "relaxed_in": "r²SCAN", "starting_structure": "a calculated one from the Alexandria database"}, "values": {"magnetic_order": "ferromagnetic", "kind_of_order_is_decided_in_this_method": true, "net_moment_μB_per_formula_unit": 8.49, "magnetisation_T": 0.45, "site_moments_μB": {"Ni1": 0.85, "Ni2": 0.5, "Ni3": 0.54, "Ni4": 0.51, "Ni5": 0.7, "Ni6": 0.48, "Rh": 0.8, "Zn1": -0.04}, "spin_polarisation_at_fermi_level_percent": -61, "list_of_orders": [{"order": "parallel spins", "energy_meV_per_magnetic_atom": 0}, {"order": "spins opposed in none of the Ni3–Ni5 pairs at 2.50 Å, none of the Ni5–Ni5 pairs at 2.51 Å and all of the Ni3–Ni4 pairs at 3.51 Å (0.6 to 0.9 μB on only 73% of the Ni)", "energy_meV_per_magnetic_atom": 12.0}, {"order": "spins opposed in half of the Ni5–Ni5 pairs at 2.51 Å (0.3 μB on only 1/3 of the Ni and no moment on Rh)", "energy_meV_per_magnetic_atom": 51}]}, "ground_state": {"method": "r²SCAN", "program": "dft", "energy_above_hull_meV_per_atom": 37}, "notes_on_the_results": {"notes": ["By their coarse meshes of k-points, the list's energies can be several meV off.", "The polarisation is averaged over about 0.1 eV, and is negative since it favours the minority spin.", "This is the lowest state found from 49 collinear starts. The list's distances and energies, per Ni or Rh atom, are from rougher runs with fewer k-points, on the structure relaxed from parallel spins. With the two compared states relaxed and with the full k-points, the best other state lies 11.6 meV per Ni or Rh atom higher. The list leaves out further states, from +51 up.", "The ground state leaves out spin–orbit coupling, which is strong on Rh, and can change or remove the moments, and with them the order and any gap."]}}